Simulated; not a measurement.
{"formula": "HfCu2Au8", "space_group": "C2/m", "property": "electric field gradients and quadrupole couplings", "method": {"name": "r²SCAN", "program": "dft", "known_error": "These runs use's own PAW data, which differ from the ground state's."}, "notes": ["The gradients are for atoms at rest. Vzz is the tensor's principal value of largest size. A coupling is the size of eQVzz/h, for the isotope's tabulated quadrupole moment Q (Stone, IAEA, INDC(NDS)-0833, 2021). A site's number counts its element's sites in the structure's order.", "Spin–orbit coupling is left out, which can move the gradients at and beside Hf and Au. In our tests it moved some heavy elements' by next to nothing, and Bi's in Bi₂Se₃ by over half."], "caution": "Some of these results are doubtful; see the notes after them.", "values": {"sites": {"Hf": {"Vzz_1e21_V_per_m2": -4.71, "asymmetry": 0.36, "isotope": "177Hf", "quadrupole_coupling_size_MHz": 383, "highest_NQR_line_MHz": 81.1}, "Cu": {"Vzz_1e21_V_per_m2": -0.31, "asymmetry": 0.84, "isotope": "63Cu", "quadrupole_coupling_size_MHz": 1.66, "highest_NQR_line_MHz": 0.924}, "Au1": {"Vzz_1e21_V_per_m2": 7.01, "asymmetry": 0.02, "Vzz_axis": "at 50° to its shortest bond (to Cu)", "isotope": "197Au", "quadrupole_coupling_size_MHz": 92.7, "highest_NQR_line_MHz": 46.3}, "Au2": {"Vzz_1e21_V_per_m2": 6.68, "asymmetry": 0.2, "Vzz_axis": "along a (towards a neighbouring Hf)", "isotope": "197Au", "quadrupole_coupling_size_MHz": 88.4, "highest_NQR_line_MHz": 44.5}, "Au3": {"Vzz_1e21_V_per_m2": 8.51, "asymmetry": 0.53, "Vzz_axis": "at 38° to its shortest bond (to Cu)", "isotope": "197Au", "quadrupole_coupling_size_MHz": 113, "highest_NQR_line_MHz": 58.9}, "Au4": {"Vzz_1e21_V_per_m2": -6.05, "asymmetry": 0.08, "Vzz_axis": "at 38° to its shortest bond (to Cu)", "isotope": "197Au", "quadrupole_coupling_size_MHz": 80.0, "highest_NQR_line_MHz": 40.0}}}, "structure": {"cell": {"a": 14.503, "b": 4.085, "c": 6.531, "beta": 108.53}, "sites": [["Hf", "2a", 0, 0, 0], ["Cu", "4i", 0.2771, 0, 0.3599], ["Au", "4i", 0.1046, 0, 0.4619], ["Au", "4i", 0.1813, 0, 0.923], ["Au", "4i", 0.355, 0, 0.7947], ["Au", "4i", 0.4552, 0, 0.2698]], "relaxed_in": "r²SCAN", "starting_structure": "a calculated one from the Alexandria database"}, "ground_state": {"method": "r²SCAN", "program": "dft", "energy_above_hull_meV_per_atom": 25, "magnetic_order": "none"}, "notes_on_the_results": {"notes": ["By Löwdin's projections in the DFT code, Au1's d orbitals hold 9.73 electrons, and dxy + dx²−y² − (dxz + dyz)/2 − dz² is +0.01, with z along the axis of Vzz; Au2's d orbitals hold 9.70 electrons, and dxy + dx²−y² − (dxz + dyz)/2 − dz² is +0.06, with z along the axis of Vzz; Au3's d orbitals hold 9.68 electrons, and dxy + dx²−y² − (dxz + dyz)/2 − dz² is +0.01, with z along the axis of Vzz. These counts move charge from anions to cations, so they compare only between sites with like neighbours, and to about 0.03 electron. A positive imbalance makes Vzz more positive, but uneven p orbitals, which aren't counted, often outweigh it.", "The gradient at Au1, Au2, Au3 and Au4 is less sure than the known error says. Those of linear gold(I) were 11 to 38% too small, and those of square-planar gold(III) up to 1.9 mm/s off, most of all where the measured one is near zero.", "At Hf and Cu, a coarser mesh of k-points may change the gradient by up to a quarter, or by 0.04 × 10²¹ V/m² where it is small.", "Where the asymmetry is near 1, Vzz's sign and axis say little."]}, "run_times": {"this_property": ["r²SCAN single point with electric field gradients (11 atoms, 1,152 k-points): 83 s on 16 vCPUs (Intel Xeon).", "r²SCAN single point with electric field gradients on a coarser k-mesh as a check (11 atoms, 512 k-points): 2.4 min on 4 vCPUs (Intel Xeon).", "r²SCAN single point (11 atoms, 512 k-points): 23 s on 16 vCPUs (AMD EPYC).", "Together these used 38 vCPU-minutes."]}}